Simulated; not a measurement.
{"formula": "Rb7K5O6", "space_group": "Amm2", "property": "orbital make-up of the electronic states", "method": {"name": "r²SCAN+rVV10, with Löwdin's projections of the states", "program": "our DFT code", "known_error": "In our tests on 61 crystals, our DFT code and VASP agreed within 0.05 eV on a centre and 1 point on a share nine times in ten, but another choice of orbitals often changes a share by 10 to 60% of itself, and typically moves a centre by 0.1 eV, or by 0.3 for an early metal's d and 0.7 for a metal's p."}, "notes": ["Our DFT code projects the states on free atoms' orbitals, made orthogonal by Löwdin's method, and our own script averages over energy, so counts and shares are approximate.", "A shell's centre is the mean energy of the middle 80% of its filled states, over all its element's atoms, and its marks are the means around their 10% and 90% points. Its count includes its share of the bonds, so a formally empty shell has one too.", "What a shell has below the lowest energy that is counted, as in the 2s bands of N, O and F, is left out, so its count can be short.", "Energies are from the valence-band top, and states are counted down to −12 eV, or −17 for Rb 4p and K 3p. A shell may have gaps between its marks, so its centre is a mean and needn't be a level. Weight in a distant band can pull a mark far out, and the centre too.", "The shares of the highest filled and the lowest empty state are means over any states that are degenerate with them. Those within 0.3 eV can differ, since a flatter band nearby can outweigh that state.", "These states are calculated without spin–orbit coupling, which would split Rb 4p."], "caution": "Some of these results are doubtful; see the notes after them.", "structure": {"cell": {"a": 12.938, "b": 8.853, "c": 8.369}, "sites": [["Rb", "2a", 0, 0, 0], ["Rb", "4e", 0.5, 0.1905, 0.2594], ["Rb", "8f", 0.1693, 0.1903, 0.3606], ["K", "2a", 0, 0, 0.6246], ["K", "4c", 0.344, 0, 0.6245], ["K", "4c", 0.3271, 0, 0.9999], ["O", "2a", 0, 0, 0.3155], ["O", "2b", 0.5, 0, 0.842], ["O", "4c", 0.1724, 0, 0.7851], ["O", "4c", 0.3346, 0, 0.3126]], "relaxed_in": "r²SCAN+rVV10", "starting_structure": "a calculated one from the Alexandria database"}, "values": {"filled_shells": {"Rb 4p": {"electrons_per_atom": 6.0, "centre_eV": -11.09, "lower_mark_eV": -11.5, "upper_mark_eV": -10.6}, "K 3p": {"electrons_per_atom": 6.0, "centre_eV": -13.53, "lower_mark_eV": -14.0, "upper_mark_eV": -13.1}, "O 2p": {"electrons_per_atom": 5.4, "centre_eV": -0.39, "lower_mark_eV": -0.7, "upper_mark_eV": -0.1}}, "shares_within_0.3_eV_of_the_valence_band_top_percent": {"O 2p": 92, "the rest": 8}, "shares_within_0.3_eV_of_the_conduction_band_bottom_percent": {"O 2p": 6, "the rest": 94}, "shares_of_the_highest_filled_state_percent": {"O 2p": 92, "the rest": 8}, "shares_of_the_lowest_empty_state_percent": {"O 2p": 1, "the rest": 99}}, "ground_state": {"method": "r²SCAN+rVV10", "program": "our DFT code", "energy_above_hull_meV_per_atom": 87, "magnetic_order": "none"}, "notes_on_the_results": {"notes": ["The highest energy at which Rb 4p holds most of the states is −10.48 eV, and the next band begins 9.65 eV above that. The highest energy at which K 3p holds most of the states is −12.98 eV, and the next band begins 1.20 eV above that.", "The rest of the states lies in shells that aren't named, such as most elements' outer s, or in no orbital, as between the atoms. At the conduction-band bottom it is so large that the named shells are a poor description. Most metals' empty p shells aren't projected on, so their neighbours' counts and shares take in part of that weight.", "The remaining notes are on the crystal's structure and ground state.", "At its size, the gap in r²SCAN+rVV10 is typically 20 to 40% too narrow, by our tests, and can be under half the real one."]}, "run_times": {"this_property": ["Our DFT code, r²SCAN+rVV10 single point with density of states (18 atoms, 75 k-points, 405-point k-mesh for the density of states): 1.9 min on 16 vCPUs (Intel Xeon)."]}}